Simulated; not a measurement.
{"material": "amorphous Ti₀.₈In₀.₂O₁.₃₈N₀.₃₅ on Si", "family": "amorphous insulators on silicon, germanium and other cubic channels", "design": {"channel": "Si", "host": "Ti", "guest": "In", "share": 0.2, "nitrogen": 0.2}, "what": "one periodic stack of amorphous Ti₀.₈In₀.₂O₁.₃₈N₀.₃₅ and Si(001), with two interfaces", "formula": "In9Ti36N19O73Si88", "method": "A stack is periodic, with two abrupt interfaces on Si(001), and has no native oxide, interlayer, hydrogen or fixed charge. The insulator has just enough extra anions to take the electrons of the faces' cut bonds. The insulator was melted and quenched between the faces by the learned potential PET-MAD, with every mass set to 25 u, under restraints that keep the channel whole, its back bonds free of anions, the anions apart and the film unpolarised. Then r²SCAN relaxed it for up to about eight steps at one k-point, with the channel's inner planes held, and lined up the two sides by the potentials at their atoms. The insulator's edges are medians over 6 cells of the glass alone, which PET-MAD quenched and r²SCAN relaxed. They are from PBE0 with 1/ε∞ of exact exchange, in one snapshot of PET-MAD's zero-point and 300 K vibrations. The channel's edges are HSE06's at r²SCAN's lattice, with the valence edge raised as spin–orbit coupling raises r²SCAN's. The code is our DFT code, but for the channel's lattice and spin–orbit shift and the glass's ε∞, which are VASP's.", "check_against_measurements": {"summary": "This method failed its check, against internal photoemission from one group on 12 channels and photoemission from seven groups on silicon. Between channels, a change in the insulator's conduction edge over the channel's valence edge was 0.68 eV off (root mean square), where 0.5 was allowed and predicting no change gives 0.70. A change of insulator was 0.69 eV off for electrons, against 0.64, and 0.87 for holes, against 0.92. Without silica, both were about twice as far off as predicting no change. Against internal photoemission, the conduction edges of insulators other than silica lay 0.5 eV too low on silicon, on average, and 0.5 eV too high on germanium. Barriers for holes were 0.7 eV too high on average, and Al₂O₃'s and HfO₂'s on silicon 0.9 to 2.3 eV too high. Nine of the alloy channels weren't compared, SiGe among them. The channel's gap, which the barrier for electrons subtracts, is unchecked, as are the density, the permittivity and the bonds.", "properties": {}}, "caveats": ["The potential feels no long-range field, and it sets where the ions near the interface end up, and so the interface's dipole. Melting eight pairs again in r²SCAN moved their mean barriers by up to 0.7 eV, and the standard errors leave that out.", "A stack has a gap if r²SCAN gives it over 0.3 eV at its one k-point. The others are averaged in, and the mean is unsound if they are the majority.", "By our own rule, a cell is partly crystallised if its cations' strongest Bragg peak is over half a perfect crystal's. Glassy ones have 0.15 to 0.4 of it, and some lie between.", "The hybrid's gaps of these glasses can miss those of real films by about 2 eV either way. Silica's is 9.9 eV against a measured 8.9 (Afanas'ev and Stesmans, 2000)."], "against_photoemission": "This very pair wasn't compared. In the check's TiO₂ on Si, the barrier for holes is 1.13 eV above one group's measured value. Nitrogen moves the valence edge, and this design may miss by another amount.", "this_stack": {"electron_barrier_ev": null, "hole_barrier_ev": null, "r2scan_gap_at_one_k_point_ev": 0.043}, "mean_of_all_stacks": {"electron_barrier_ev": null, "hole_barrier_ev": null, "percent_with_a_gap": 40.0}, "partly_crystallised": false, "strongest_bragg_peak_of_the_cations": 0.186, "mean_atom_of_the_channel_faces": {"bonds_to_insulator_anions": 2.0, "bonds_to_insulator_cations": 0.0, "bonds_along_the_face": 0.0, "share_with_under_four_bonds": 0.0}, "largest_force_left_ev_angstrom": 0.172, "quench_ps": 14.4, "structure_from_learned_potential": {"lattice_angstrom": [[10.88, 0.0, 0.0], [0.0, 10.88, 0.0], [0.0, 0.0, 30.411]], "sites_fractional": [["Si", 0.0272, 0.0149, 0.4468], ["Si", 0.2313, 0.2209, 0.4514], ["Si", 0.9848, 0.4849, 0.4497], ["Si", 0.2684, 0.7449, 0.4463], ["Si", 0.4499, 0.9688, 0.4587], ["Si", 0.7763, 0.2722, 0.4487], ["Si", 0.5306, 0.5243, 0.4451], ["Si", 0.7377, 0.7304, 0.4452], ["Si", 0.1295, 0.3722, 0.4057], ["Si", 0.3727, 0.1167, 0.4049], ["Si", 0.1278, 0.8653, 0.4028], ["Si", 0.3829, 0.6209, 0.399], ["Si", 0.6295, 0.3713, 0.4025], ["Si", 0.8789, 0.1233, 0.4035], ["Si", 0.6183, 0.8827, 0.4083], ["Si", 0.8781, 0.6218, 0.4009], ["Si", 0.002, 0.2515, 0.3588], ["Si", 0.2491, 0.9966, 0.3584], ["Si", 0.9996, 0.7496, 0.3575], ["Si", 0.2499, 0.4962, 0.3585], ["Si", 0.4976, 0.2462, 0.36], ["Si", 0.7474, 0.9996, 0.3604], ["Si", 0.5046, 0.7562, 0.3584], ["Si", 0.7506, 0.4979, 0.3571], ["Si", 0.125, 0.125, 0.313], ["Si", 0.375, 0.375, 0.313], ["Si", 0.125, 0.625, 0.313], ["Si", 0.375, 0.875, 0.313], ["Si", 0.625, 0.125, 0.313], ["Si", 0.875, 0.375, 0.313], ["Si", 0.625, 0.625, 0.313], ["Si", 0.875, 0.875, 0.313], ["Si", 0.0, 0.0, 0.2683], ["Si", 0.25, 0.25, 0.2683], ["Si", 0.0, 0.5, 0.2683], ["Si", 0.25, 0.75, 0.2683], ["Si", 0.5, 0.0, 0.2683], ["Si", 0.75, 0.25, 0.2683], ["Si", 0.5, 0.5, 0.2683], ["Si", 0.75, 0.75, 0.2683], ["Si", 0.125, 0.375, 0.2236], ["Si", 0.375, 0.125, 0.2236], ["Si", 0.125, 0.875, 0.2236], ["Si", 0.375, 0.625, 0.2236], ["Si", 0.625, 0.375, 0.2236], ["Si", 0.875, 0.125, 0.2236], ["Si", 0.625, 0.875, 0.2236], ["Si", 0.875, 0.625, 0.2236], ["Si", 0.0, 0.25, 0.1789], ["Si", 0.25, 0.0, 0.1789], ["Si", 0.0, 0.75, 0.1789], ["Si", 0.25, 0.5, 0.1789], ["Si", 0.5, 0.25, 0.1789], ["Si", 0.75, 0.0, 0.1789], ["Si", 0.5, 0.75, 0.1789], ["Si", 0.75, 0.5, 0.1789], ["Si", 0.125, 0.125, 0.1342], ["Si", 0.375, 0.375, 0.1342], ["Si", 0.125, 0.625, 0.1342], ["Si", 0.375, 0.875, 0.1342], ["Si", 0.625, 0.125, 0.1342], ["Si", 0.875, 0.375, 0.1342], ["Si", 0.625, 0.625, 0.1342], ["Si", 0.875, 0.875, 0.1342], ["Si", 0.9947, 0.0083, 0.0876], ["Si", 0.2465, 0.2521, 0.0866], ["Si", 0.0076, 0.4921, 0.0912], ["Si", 0.2522, 0.7524, 0.087], ["Si", 0.4916, 0.0054, 0.0901], ["Si", 0.7451, 0.2561, 0.0899], ["Si", 0.4986, 0.5051, 0.0861], ["Si", 0.7435, 0.7554, 0.09], ["Si", 0.1189, 0.3715, 0.0389], ["Si", 0.3735, 0.1295, 0.0418], ["Si", 0.1253, 0.8865, 0.0445], ["Si", 0.3805, 0.6325, 0.0375], ["Si", 0.6299, 0.3827, 0.0425], ["Si", 0.8638, 0.1358, 0.043], ["Si", 0.6105, 0.879, 0.0459], ["Si", 0.88, 0.6244, 0.0542], ["Si", 0.956, 0.2785, 0.9925], ["Si", 0.2637, 0.9879, 0.9951], ["Si", 0.0093, 0.7361, 0.0088], ["Si", 0.2202, 0.531, 0.9977], ["Si", 0.5181, 0.2419, 0.9981], ["Si", 0.7113, 0.0265, 0.003], ["Si", 0.4815, 0.787, 0.9889], ["Si", 0.7798, 0.5034, 0.0029], ["O", 0.2077, 0.043, 0.9502], ["O", 0.3431, 0.9086, 0.7418], ["N", 0.819, 0.3955, 0.7252], ["O", 0.8168, 0.1059, 0.8372], ["Ti", 0.421, 0.7038, 0.632], ["O", 0.1305, 0.7405, 0.5605], ["Ti", 0.0743, 0.0816, 0.5347], ["N", 0.8797, 0.4097, 0.9734], ["O", 0.5186, 0.8028, 0.8054], ["O", 0.1189, 0.6412, 0.9949], ["In", 0.4262, 0.3107, 0.8919], ["O", 0.9067, 0.9344, 0.793], ["N", 0.5809, 0.2126, 0.8671], ["N", 0.1272, 0.0408, 0.7398], ["Ti", 0.9108, 0.4463, 0.9095], ["Ti", 0.9397, 0.1396, 0.8917], ["Ti", 0.555, 0.1124, 0.7474], ["O", 0.7175, 0.4199, 0.8157], ["Ti", 0.1502, 0.5908, 0.5342], ["O", 0.7186, 0.9601, 0.5352], ["O", 0.7521, 0.941, 0.9627], ["O", 0.617, 0.1331, 0.9839], ["In", 0.9558, 0.1039, 0.7703], ["O", 0.2429, 0.2072, 0.7988], ["N", 0.2972, 0.4175, 0.8583], ["Ti", 0.3765, 0.9891, 0.564], ["O", 0.7825, 0.9248, 0.6391], ["Ti", 0.5209, 0.7961, 0.8737], ["O", 0.2453, 0.6376, 0.6292], ["O", 0.2183, 0.6496, 0.4831], ["O", 0.8183, 0.7729, 0.4861], ["O", 0.3905, 0.1623, 0.7326], ["Ti", 0.1272, 0.3055, 0.826], ["O", 0.5002, 0.2934, 0.5614], ["N", 0.7657, 0.7575, 0.8057], ["O", 0.4608, 0.0573, 0.8015], ["O", 0.6353, 0.6255, 0.458], ["O", 0.1385, 0.772, 0.7747], ["O", 0.4018, 0.9015, 0.879], ["O", 0.2206, 0.9643, 0.8254], ["N", 0.1262, 0.1187, 0.4701], ["Ti", 0.7285, 0.9739, 0.6985], ["Ti", 0.0565, 0.3353, 0.5992], ["O", 0.0048, 0.7109, 0.6274], ["O", 0.1432, 0.8565, 0.8976], ["Ti", 0.8107, 0.9174, 0.8464], ["O", 0.5741, 0.7531, 0.615], ["O", 0.2791, 0.49, 0.5545], ["N", 0.5082, 0.6146, 0.8584], ["O", 0.7965, 0.7729, 0.8928], ["In", 0.3084, 0.3319, 0.748], ["O", 0.3332, 0.8416, 0.6045], ["Ti", 0.2962, 0.4791, 0.6346], ["O", 0.9765, 0.2824, 0.7907], ["O", 0.3526, 0.1278, 0.8842], ["O", 0.449, 0.5362, 0.6218], ["N", 0.462, 0.0297, 0.5093], ["Ti", 0.8487, 0.8768, 0.5348], ["Ti", 0.1822, 0.5216, 0.8911], ["O", 0.9353, 0.7904, 0.7195], ["O", 0.0596, 0.4078, 0.8731], ["O", 0.4812, 0.0744, 0.5997], ["O", 0.0443, 0.5086, 0.6987], ["Ti", 0.4672, 0.5533, 0.7291], ["Ti", 0.935, 0.7514, 0.785], ["In", 0.6959, 0.598, 0.8395], ["Ti", 0.1571, 0.8001, 0.6175], ["In", 0.5889, 0.216, 0.632], ["O", 0.2189, 0.3293, 0.6185], ["O", 0.2428, 0.6493, 0.853], ["O", 0.0208, 0.5305, 0.4986], ["In", 0.7315, 0.4184, 0.6592], ["O", 0.4799, 0.4717, 0.4909], ["N", 0.6194, 0.0995, 0.6891], ["N", 0.3609, 0.8493, 0.4655], ["O", 0.5662, 0.4248, 0.707], ["O", 0.2461, 0.4958, 0.9464], ["In", 0.9063, 0.0765, 0.6267], ["N", 0.2219, 0.0585, 0.5644], ["O", 0.9683, 0.2559, 0.6404], ["O", 0.457, 0.3126, 0.9579], ["N", 0.996, 0.7677, 0.8423], ["O", 0.6523, 0.232, 0.7735], ["N", 0.0926, 0.1513, 0.8667], ["In", 0.2661, 0.1253, 0.645], ["Ti", 0.8294, 0.2837, 0.5497], ["Ti", 0.8863, 0.5917, 0.5942], ["O", 0.3651, 0.8814, 0.9833], ["O", 0.7531, 0.1745, 0.5893], ["O", 0.8166, 0.4387, 0.5742], ["Ti", 0.9794, 0.4397, 0.7504], ["O", 0.7288, 0.6213, 0.976], ["Ti", 0.2765, 0.7626, 0.7341], ["O", 0.3023, 0.2864, 0.4921], ["O", 0.6597, 0.9676, 0.7574], ["N", 0.5575, 0.7719, 0.9398], ["O", 0.8799, 0.3797, 0.4569], ["Ti", 0.0531, 0.9258, 0.7027], ["O", 0.0815, 0.9596, 0.6442], ["O", 0.4461, 0.4371, 0.7801], ["O", 0.9583, 0.985, 0.5698], ["O", 0.0446, 0.5041, 0.5867], ["O", 0.0285, 0.6066, 0.9105], ["O", 0.6725, 0.8023, 0.6979], ["N", 0.0016, 0.2406, 0.5503], ["Ti", 0.3933, 0.3803, 0.5298], ["O", 0.7896, 0.5296, 0.8927], ["Ti", 0.7318, 0.775, 0.9477], ["N", 0.1543, 0.7753, 0.6877], ["Ti", 0.6763, 0.403, 0.7552], ["O", 0.9793, 0.1945, 0.9491], ["Ti", 0.0072, 0.6661, 0.6847], ["O", 0.9746, 0.9602, 0.4931], ["O", 0.9186, 0.9667, 0.8924], ["O", 0.3464, 0.6356, 0.7686], ["Ti", 0.2767, 0.0469, 0.7721], ["Ti", 0.6321, 0.7886, 0.7662], ["O", 0.9387, 0.5802, 0.7768], ["N", 0.7365, 0.2344, 0.5002], ["O", 0.6361, 0.9382, 0.8635], ["O", 0.1498, 0.417, 0.7756], ["In", 0.6094, 0.1236, 0.5346], ["Ti", 0.9915, 0.7782, 0.9046], ["O", 0.8157, 0.7371, 0.5759], ["Ti", 0.3821, 0.5505, 0.8254], ["Ti", 0.7213, 0.2534, 0.8394], ["Ti", 0.7233, 0.7626, 0.6394], ["N", 0.8077, 0.6013, 0.649], ["O", 0.8453, 0.2936, 0.884], ["O", 0.6111, 0.6071, 0.7555], ["O", 0.9334, 0.7814, 0.9657], ["O", 0.4175, 0.6978, 0.6931], ["Ti", 0.1646, 0.7994, 0.8352], ["O", 0.8931, 0.0417, 0.704], ["Ti", 0.4988, 0.054, 0.8576], ["Ti", 0.2108, 0.0347, 0.888], ["O", 0.3243, 0.453, 0.694]]}, "structure_after_r2scan": {"lattice_angstrom": [[10.88, 0.0, 0.0], [0.0, 10.88, 0.0], [0.0, 0.0, 30.411]], "sites_fractional": [["Si", 0.0261, 0.0134, 0.448], ["Si", 0.2296, 0.2201, 0.4528], ["Si", 0.9839, 0.4848, 0.4515], ["Si", 0.2668, 0.7423, 0.4447], ["Si", 0.4531, 0.9717, 0.4588], ["Si", 0.7768, 0.2722, 0.4514], ["Si", 0.5311, 0.5249, 0.445], ["Si", 0.7361, 0.7314, 0.4467], ["Si", 0.1273, 0.3717, 0.4062], ["Si", 0.3742, 0.1213, 0.4047], ["Si", 0.125, 0.8662, 0.4027], ["Si", 0.3832, 0.6169, 0.398], ["Si", 0.6316, 0.3714, 0.4033], ["Si", 0.878, 0.1242, 0.4046], ["Si", 0.6192, 0.8821, 0.4072], ["Si", 0.8777, 0.6223, 0.402], ["Si", 0.0008, 0.2507, 0.3591], ["Si", 0.2494, 0.9971, 0.359], ["Si", 0.9986, 0.7487, 0.3576], ["Si", 0.2481, 0.4944, 0.3584], ["Si", 0.4997, 0.2485, 0.3598], ["Si", 0.7485, 0.0009, 0.3603], ["Si", 0.5034, 0.7553, 0.3583], ["Si", 0.7513, 0.4985, 0.3575], ["Si", 0.125, 0.125, 0.313], ["Si", 0.375, 0.375, 0.313], ["Si", 0.125, 0.625, 0.313], ["Si", 0.375, 0.875, 0.313], ["Si", 0.625, 0.125, 0.313], ["Si", 0.875, 0.375, 0.313], ["Si", 0.625, 0.625, 0.313], ["Si", 0.875, 0.875, 0.313], ["Si", 0.0, 0.0, 0.2683], ["Si", 0.25, 0.25, 0.2683], ["Si", 0.0, 0.5, 0.2683], ["Si", 0.25, 0.75, 0.2683], ["Si", 0.5, 0.0, 0.2683], ["Si", 0.75, 0.25, 0.2683], ["Si", 0.5, 0.5, 0.2683], ["Si", 0.75, 0.75, 0.2683], ["Si", 0.125, 0.375, 0.2236], ["Si", 0.375, 0.125, 0.2236], ["Si", 0.125, 0.875, 0.2236], ["Si", 0.375, 0.625, 0.2236], ["Si", 0.625, 0.375, 0.2236], ["Si", 0.875, 0.125, 0.2236], ["Si", 0.625, 0.875, 0.2236], ["Si", 0.875, 0.625, 0.2236], ["Si", 0.0, 0.25, 0.1789], ["Si", 0.25, 0.0, 0.1789], ["Si", 0.0, 0.75, 0.1789], ["Si", 0.25, 0.5, 0.1789], ["Si", 0.5, 0.25, 0.1789], ["Si", 0.75, 0.0, 0.1789], ["Si", 0.5, 0.75, 0.1789], ["Si", 0.75, 0.5, 0.1789], ["Si", 0.125, 0.125, 0.1342], ["Si", 0.375, 0.375, 0.1342], ["Si", 0.125, 0.625, 0.1342], ["Si", 0.375, 0.875, 0.1342], ["Si", 0.625, 0.125, 0.1342], ["Si", 0.875, 0.375, 0.1342], ["Si", 0.625, 0.625, 0.1342], ["Si", 0.875, 0.875, 0.1342], ["Si", 0.996, 0.0065, 0.0881], ["Si", 0.2473, 0.251, 0.0869], ["Si", 0.0083, 0.4901, 0.0913], ["Si", 0.2527, 0.7509, 0.0872], ["Si", 0.4934, 0.0038, 0.09], ["Si", 0.7461, 0.2548, 0.0898], ["Si", 0.4989, 0.5043, 0.0865], ["Si", 0.745, 0.7536, 0.0904], ["Si", 0.1193, 0.3689, 0.0392], ["Si", 0.3735, 0.1276, 0.0425], ["Si", 0.1254, 0.8841, 0.0449], ["Si", 0.3805, 0.6302, 0.0379], ["Si", 0.6298, 0.3819, 0.0432], ["Si", 0.8656, 0.1323, 0.0438], ["Si", 0.6134, 0.8753, 0.0463], ["Si", 0.8803, 0.6225, 0.0548], ["Si", 0.9566, 0.2744, 0.9935], ["Si", 0.2656, 0.9841, 0.9962], ["Si", 0.0109, 0.7323, 0.0092], ["Si", 0.2211, 0.5272, 0.9985], ["Si", 0.519, 0.2392, 0.9991], ["Si", 0.7134, 0.0242, 0.0036], ["Si", 0.4833, 0.7836, 0.9901], ["Si", 0.7807, 0.5002, 0.0031], ["O", 0.2067, 0.0362, 0.9515], ["O", 0.3479, 0.9002, 0.7437], ["N", 0.8216, 0.3816, 0.726], ["O", 0.815, 0.0988, 0.8386], ["Ti", 0.4271, 0.7027, 0.634], ["O", 0.134, 0.7391, 0.563], ["Ti", 0.0768, 0.079, 0.5362], ["N", 0.8798, 0.4048, 0.9747], ["O", 0.5201, 0.7922, 0.8069], ["O", 0.1205, 0.6381, 0.9954], ["In", 0.4225, 0.3039, 0.8929], ["O", 0.9083, 0.9269, 0.7953], ["N", 0.5812, 0.2069, 0.8689], ["N", 0.128, 0.0313, 0.7426], ["Ti", 0.91, 0.44, 0.9098], ["Ti", 0.9395, 0.1344, 0.8929], ["Ti", 0.5565, 0.1023, 0.7492], ["O", 0.718, 0.4126, 0.8161], ["Ti", 0.157, 0.5942, 0.536], ["O", 0.7221, 0.9629, 0.5402], ["O", 0.7553, 0.9403, 0.963], ["O", 0.6179, 0.1303, 0.9857], ["In", 0.9574, 0.0984, 0.772], ["O", 0.2442, 0.1969, 0.7993], ["N", 0.2898, 0.4044, 0.858], ["Ti", 0.3766, 0.9887, 0.569], ["O", 0.7883, 0.9211, 0.641], ["Ti", 0.5196, 0.7873, 0.8754], ["O", 0.2553, 0.6354, 0.6307], ["O", 0.2316, 0.6591, 0.4862], ["O", 0.8134, 0.7758, 0.4879], ["O", 0.3936, 0.1509, 0.7348], ["Ti", 0.1343, 0.3001, 0.8273], ["O", 0.5017, 0.2907, 0.5587], ["N", 0.766, 0.7493, 0.8069], ["O", 0.4639, 0.0478, 0.8041], ["O", 0.6307, 0.6297, 0.4589], ["O", 0.1408, 0.769, 0.7759], ["O", 0.3997, 0.8903, 0.8804], ["O", 0.2206, 0.9566, 0.8275], ["N", 0.1291, 0.1132, 0.4704], ["Ti", 0.7334, 0.9656, 0.7009], ["Ti", 0.0681, 0.3317, 0.5979], ["O", 0.011, 0.701, 0.6295], ["O", 0.1422, 0.8478, 0.8987], ["Ti", 0.8094, 0.9136, 0.8473], ["O", 0.579, 0.7532, 0.6156], ["O", 0.288, 0.4961, 0.5561], ["N", 0.5043, 0.6033, 0.8594], ["O", 0.7968, 0.768, 0.894], ["In", 0.3079, 0.3208, 0.7464], ["O", 0.3345, 0.844, 0.6083], ["Ti", 0.3064, 0.477, 0.6337], ["O", 0.9786, 0.2762, 0.7925], ["O", 0.353, 0.1191, 0.886], ["O", 0.4601, 0.5355, 0.6235], ["N", 0.4596, 0.0112, 0.5119], ["Ti", 0.8507, 0.8778, 0.5368], ["Ti", 0.1788, 0.5145, 0.8924], ["O", 0.9344, 0.7848, 0.7212], ["O", 0.0566, 0.4025, 0.8732], ["O", 0.4905, 0.0754, 0.6002], ["O", 0.0428, 0.4963, 0.6978], ["Ti", 0.4675, 0.5442, 0.7303], ["Ti", 0.934, 0.7439, 0.7859], ["In", 0.6925, 0.5898, 0.8397], ["Ti", 0.1601, 0.7952, 0.6223], ["In", 0.5985, 0.2105, 0.6353], ["O", 0.2328, 0.3274, 0.6143], ["O", 0.242, 0.6392, 0.8539], ["O", 0.0277, 0.5367, 0.4984], ["In", 0.7322, 0.4193, 0.6605], ["O", 0.478, 0.4699, 0.4899], ["N", 0.6237, 0.0906, 0.6914], ["N", 0.3599, 0.8588, 0.448], ["O", 0.5676, 0.4135, 0.7083], ["O", 0.2475, 0.4896, 0.9473], ["In", 0.9133, 0.0713, 0.6296], ["N", 0.2239, 0.0617, 0.5686], ["O", 0.995, 0.244, 0.6406], ["O", 0.4565, 0.3079, 0.9587], ["N", 0.9988, 0.7508, 0.8433], ["O", 0.6539, 0.222, 0.7755], ["N", 0.0934, 0.1463, 0.8685], ["In", 0.254, 0.1315, 0.648], ["Ti", 0.8316, 0.2801, 0.5514], ["Ti", 0.8938, 0.589, 0.5958], ["O", 0.3688, 0.8799, 0.9844], ["O", 0.7648, 0.1745, 0.5927], ["O", 0.8218, 0.4344, 0.5769], ["Ti", 0.9826, 0.4297, 0.7505], ["O", 0.7285, 0.6169, 0.9764], ["Ti", 0.2785, 0.7549, 0.7357], ["O", 0.2969, 0.2859, 0.4939], ["O", 0.6605, 0.957, 0.759], ["N", 0.5589, 0.7688, 0.9411], ["O", 0.8792, 0.3805, 0.4611], ["Ti", 0.0572, 0.9142, 0.7057], ["O", 0.0835, 0.9507, 0.6467], ["O", 0.4429, 0.4269, 0.7808], ["O", 0.9646, 0.984, 0.5712], ["O", 0.0514, 0.5014, 0.5866], ["O", 0.0283, 0.5972, 0.9124], ["O", 0.6771, 0.7946, 0.6986], ["N", 0.0048, 0.2381, 0.5497], ["Ti", 0.3937, 0.3802, 0.5298], ["O", 0.7892, 0.5245, 0.8933], ["Ti", 0.7342, 0.7727, 0.9487], ["N", 0.155, 0.7645, 0.6898], ["Ti", 0.6787, 0.3909, 0.7556], ["O", 0.9795, 0.1894, 0.9504], ["Ti", 0.9987, 0.6533, 0.6868], ["O", 0.9728, 0.9601, 0.4942], ["O", 0.9205, 0.9593, 0.892], ["O", 0.3465, 0.6261, 0.7696], ["Ti", 0.2781, 0.0368, 0.7736], ["Ti", 0.6318, 0.7788, 0.7672], ["O", 0.9406, 0.5743, 0.7739], ["N", 0.7342, 0.2297, 0.5022], ["O", 0.6338, 0.9302, 0.8651], ["O", 0.1521, 0.4079, 0.775], ["In", 0.6032, 0.1206, 0.5353], ["Ti", 0.9908, 0.7708, 0.9046], ["O", 0.8239, 0.7346, 0.5775], ["Ti", 0.3787, 0.5388, 0.8258], ["Ti", 0.7212, 0.2474, 0.8406], ["Ti", 0.7282, 0.7614, 0.6401], ["N", 0.8161, 0.5993, 0.6517], ["O", 0.8447, 0.2865, 0.8854], ["O", 0.6122, 0.5969, 0.7563], ["O", 0.9328, 0.7757, 0.9664], ["O", 0.4238, 0.6927, 0.6949], ["Ti", 0.1666, 0.7906, 0.8365], ["O", 0.8956, 0.0353, 0.7063], ["Ti", 0.4995, 0.0474, 0.8599], ["Ti", 0.2106, 0.0277, 0.8889], ["O", 0.3285, 0.4468, 0.6935]]}, "definitions": "The barrier for holes is the channel's valence edge less the insulator's, and that for electrons is the insulator's conduction edge less the channel's. By our own rule, the glass's valence edge passes over one filled level for every 20 anions, which in oxides usually puts it 0.2 to 0.7 eV under the highest, and with nitrogen can put it further. Its conduction edge passes over up to as many empty levels that are spread over fewer than ten atoms.", "notes_on_the_results": {"why_null": "Most of this design's stacks have no gap, so charge can cross their interfaces and pin the line-up. The mean barriers are left null, as are those of each stack with no gap."}, "run_times": ["r²SCAN and HSE06 on the channel's crystal in our DFT code (8 atoms): 26 s on 16 vCPUs (Intel Xeon).", "melt, quench and vibrations of the glass with PET-MAD, 6 runs (109 atoms): 823 to 2,716 s each on 4 vCPUs (AMD EPYC, Intel Xeon).", "r²SCAN relaxation of the glass in our DFT code, 6 runs (109 atoms): 201 to 490 s each on 16 vCPUs (AMD EPYC, Intel Xeon).", "levels of the glass in our DFT code, once with HSE06 and twice with dielectric-dependent PBE0, 6 runs (109 atoms): 264 to 1,374 s each on 16 vCPUs (AMD EPYC, Intel Xeon).", "melt and quench of the insulator on the channel with PET-MAD, 10 runs (225 atoms): 664 to 1,146 s each on 16 vCPUs (AMD EPYC, Intel Xeon).", "r²SCAN relaxation of the stack in our DFT code, 10 runs (225 atoms): 151 to 604 s each on 16 vCPUs (AMD EPYC, Intel Xeon)."]}